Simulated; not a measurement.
{"formula": "K2CaVF6", "space_group": "Fm-3m", "property": "relaxed structure and formation energy", "method": {"name": "r²SCAN+U (U = 1 eV on V)", "program": "dft", "known_error": "On oxides and halides with a U in our tests, it missed measured formation enthalpies by 0.03 eV per atom and volumes by 1% on average. Its competing phases and elements may have used any of our builds. Put on one zero, their energies agreed within 0.13 meV per atom in nine of ten, but about one magnetic run in fifty ended in another state."}, "notes": ["A learned potential took the relaxation's first steps, and DFT finished it. No distortion of lower symmetry was looked for, except any that an order of spins or orbitals brings, so the crystal may be unstable against one.", "The hull is built from a list of measured and predicted phases of these elements, in the same method. Most of those were relaxed by a learned potential and then loosely by DFT, which in a few left the potential's cell as it was.", "The energies of the metals with a U, and of O₂, F₂ and Cl₂, each have a shift that is fitted to measured formation enthalpies.", "In our tests on fluorides of Cr and Co, the method favoured the metal's higher valence by about 0.2 eV per metal atom, which bears on the energy above the hull.", "The formation energy is relative to bcc K, fcc Ca, V's fitted energy and F₂'s fitted energy.", "Our list of phases has no other structure of this formula, so none was compared.", "Its gap is called direct or indirect in the zone of the magnetic cell, which is twice as large as the crystal's primitive cell and folds its bands.", "In our tests on five chlorides and bromides, the gap in r²SCAN with a U was up to 1.5 eV too narrow. We have tested no fluoride, whose gap may be several eV too narrow.", "r²SCAN+U can choose the wrong magnetic order, or give one to a crystal that really has none."], "caution": "Some of these results are doubtful; see the notes after them.", "structure": {"cell": {"a": 8.537}, "sites": [["K", "8c", 0.25, 0.25, 0.25], ["Ca", "4a", 0, 0, 0], ["V", "4b", 0.5, 0.5, 0.5], ["F", "24e", 0.2579, 0, 0]], "relaxed_in": "r²SCAN+U (U = 1 eV on V)", "before_relaxation": {"source": "a calculated one from the Alexandria database", "space_group": "Fm-3m", "cell": {"a": 8.685}, "sites": [["K", "8c", 0.25, 0.25, 0.25], ["Ca", "4a", 0, 0, 0], ["V", "4b", 0.5, 0.5, 0.5], ["F", "24e", 0.257, 0, 0]]}}, "values": {"formation_energy_eV_per_atom": -3.39, "energy_above_hull_meV_per_atom": 17, "band_gap_eV": 2.2, "gap_is_direct": false, "least_direct_gap_eV": 2.27, "density_g_per_cm3": 3.02, "volume_Å3_per_atom": 15.56, "magnetic_order": "antiferromagnetic", "kind_of_order_is_decided_in_this_method": false, "net_moment_μB_per_formula_unit": 0.0, "dimensions_of_bonding": 3, "is_polar": false, "nearest_neighbours_Å": {"V–F": 2.07, "Ca–F": 2.2, "K–F": 3.02}, "neighbours": {"K": "12 F at 3.02 Å [KF₁₂ cuboctahedron]", "Ca": "6 F at 2.20 Å [CaF₆ octahedron]", "V": "6 F at 2.07 Å [VF₆ octahedron]", "F": "1 V at 2.07 Å, 1 Ca at 2.20 Å and 4 K at 3.02 Å"}, "shortest_distances_of_other_pairs_Å": {"K–Ca": 3.7, "K–V": 3.7}, "lowest_mixture_of_other_formulas": [{"formula": "K2VF4", "space_group": "I4/mmm", "share_of_atoms": 0.7, "formation_energy_eV_per_atom": -3.042, "structure_is_by_analogy": true}, {"formula": "CaF2", "space_group": "Fm-3m", "share_of_atoms": 0.3, "formation_energy_eV_per_atom": -4.259, "structure_is_from": "the Materials Project"}], "energy_above_that_mixture_meV_per_atom": 17}, "notes_on_the_results": {"notes": ["The lowest orders that were compared lie within 1 meV per magnetic atom of each other, so in this method the crystal would order only below about 10 K, if at all, unless other pairs of spins couple more strongly.", "Through its 6 F, Ca shares corners with 6 V. Through its 6 F, V shares corners with 6 Ca. That count leaves out K.", "The magnetic order is undecided, since the lowest states are too close to rank with confidence.", "The gap depends on the order: in r²SCAN+U and on the same k-points, another state, with a net moment of 3.0 μB per formula unit, has a gap that is 0.08 eV narrower.", "Occupations of the d shells' natural orbitals, out of 1 for each spin, with U = 1 eV on V: V, majority 0.99 × 3, 0.11 × 2 and minority 0.10 × 2, 0.04 × 3."]}, "run_times": {"relaxation_and_ground_state": ["The learned potential PET-OMat, first guess at the structure, which DFT may not use (10 atoms): 11 s on 4 vCPUs (AMD EPYC).", "r²SCAN+U single point, 6 runs (spin-polarised): from 7 s (10 atoms, 4×4×4 k-mesh, light settings) to 30 s (20 atoms, 108 k-points) on 4 vCPUs (Intel Xeon), summing to 88 s.", "r²SCAN+U relaxation (10 atoms, 4×4×4 k-mesh, spin-polarised, 5 steps): 15 s on 4 vCPUs (Intel Xeon).", "r²SCAN+U single point (10 atoms, 4×4×4 k-mesh, light settings): 6 s on 4 vCPUs (Intel Xeon).", "r²SCAN+U single point with band energies, 2 runs (20 atoms, 108 k-points, spin-polarised): 14 s (bands at 17 k-points) and 29 s (bands at 65 k-points) on 16 vCPUs (Intel Xeon).", "Together these used 19 vCPU-minutes."]}}